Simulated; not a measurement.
{"film": "amorphous La₂O₃", "guest": "Ir", "charge": "0", "method": "Plane-wave PAW DFT in our DFT code, at Γ, in fixed periodic cells with one added atom of the guest. Many starts were proposed by a learned potential, and r²SCAN found every structure here, with a cutoff of 330 eV, coarse grids and a held total spin. Energies are single points at those structures, with a free spin and the program's search for lower electronic states, in r²SCAN, r²SCAN+rVV10 and PBEsol at 570 eV, and in HSE06 and DD-PBE0 at 510 eV. (The cutoffs are smooth, and the program's warnings quote their upper ends, 10% higher.) Another method may prefer another site, spin or path than r²SCAN's. DD-PBE0 is PBE0 with 1/ε∞ of exact exchange, here 0.24. A full shell with a wide gap was tested for a magnetic state only in r²SCAN. There is no spin–orbit coupling, and no thermal or zero-point term. A cell's highest filled and lowest empty Kohn–Sham levels are given where they lie at the guest, shifted for its images, which can put them outside the gap.", "cells": "The film is modelled by 6 periodic cells, with no surface, which were chosen from 9 for a low energy and a wide gap. First the learned potential PET-MAD-S 1.6 quenched them from the melt at a median rate of about 400 K/ps, with springs to keep hot anions from pairing. r²SCAN, in an earlier build of our DFT code, then aged each by keeping whichever of over 100 local disturbances lowered it, and r²SCAN+rVV10 relaxed it to zero stress. This record uses 2 of them. Cell 2 is left out, as its film partly crystallised during the searches.", "check_against_measurements": "This film and charge haven't been checked. In the method's main check, which it missed, singly charged ions' barriers in SiO₂ and As₂Se₃ were about a quarter too low. Six looser comparisons were from 56% too low to 31% too high, and four disputed or doubtful measurements were missed by factors of 2 to 9.", "known_errors": "Cells' barriers scatter by a median 21% of their mean. A missed chain leaves a barrier too high, and a missed site too low. Searched twice as hard from another seed, 11 barriers under 2.8 eV moved by a mean of 7% (37% at worst). Higher ones are usually too high: 11 moved by a mean of 12% (39% at worst), mostly downwards. The RPA, at r²SCAN's structures, differed from 113 full shells' barriers by a mean of 4%, and VASP's r²SCAN from 14 barriers by 1%. In cells four times as large, 9 barriers at charge +1 moved by a mean of 1.4%, and 3 other saddles weren't found again. Real films have rarer and deeper traps, and other defects, than a few small cells do.", "film_alone": {"atoms_in_a_cell": {"La": 42, "O": 63}, "density_g_per_cm3": 6.2, "r²SCAN_permittivity_at_Γ_as_a_median_of_three_cells": {"static": 26.45, "optical": 4.24}, "gap_at_Γ_eV": {"r²SCAN": 3.77, "r²SCAN+rVV10": 3.68, "PBEsol": 3.3, "HSE06": 4.79, "DD-PBE0": 5.44}}, "definitions": "A cell's barrier is the highest top on the lowest chain of hops found that takes the guest from its lowest site to a site at least 10 Å away, and counts from the lowest site. The search, in r²SCAN, pulled the guest from the low sites in many directions, ran elastic bands between some of them, converged the saddles that mattered, and relaxed to both sides of each. The other methods were run only at the first site and r²SCAN's one or two highest tops, so they can miss their own highest. It's that atom's own barrier, with no field and no other defect. The charge is the whole cell's, and the barrier has no correction for its images. The film's strain energy is that of its atoms as they stand, with the guest taken away, over the untouched film. Its lasting change compares the last site with the first, each emptied and relaxed. Two of the film's atoms count as bonded up to 0.33 Å over their covalent radii's sum, unless both are Si, Ge, B or P and they share two or more N, O or C neighbours. A bond is listed as broken or made only if their distance also changes by over 0.5 Å, and a metal's contacts with metals, Si or Ge aren't listed.", "this_charge's_mean_energy_over_the_stablest_at_mid-gap_eV": {"r²SCAN": 0.28, "HSE06": 0.55}, "mean_barrier_eV": {"r²SCAN": 2.7, "r²SCAN+rVV10": 2.7, "PBEsol": 2.52, "HSE06": 2.82, "DD-PBE0": 2.82}, "methods_spread_percent_of_r²SCAN's": 11, "methods_agree_on_the_cells'_order": true, "rates": {"about": "log₁₀ of the rate a second of such a move, from each method's mean barrier, with an assumed prefactor of 10¹³ a second, no field, and the film and the charge unchanged. An error of 0.2 eV is 1.5 powers of ten at 400 °C.", "100 °C": {"r²SCAN": -23.5, "r²SCAN+rVV10": -23.5, "PBEsol": -21.0, "HSE06": -25.1, "DD-PBE0": -25.1, "r²SCAN's_slowest_and_fastest_cells": [-25.6, -21.3]}, "400 °C": {"r²SCAN": -7.2, "r²SCAN+rVV10": -7.2, "PBEsol": -5.9, "HSE06": -8.1, "DD-PBE0": -8.1, "r²SCAN's_slowest_and_fastest_cells": [-8.4, -6.0]}}, "by_cell": {"cell 1": {"search": "6 paths that a learned potential proposed, 297 pulls and 14 bands met 176 sites and 44 converged saddles, in 18,336 force calls, of which the last 5,064 gained little or nothing.", "barrier_eV": {"r²SCAN": 2.86, "r²SCAN+rVV10": 2.84, "PBEsol": 2.77, "HSE06": 3.09, "DD-PBE0": 3.08}, "r²SCAN": {"lowest_site": {"film's_bonds_changed": "none", "neighbours_Å": "O 1.93, O 1.99, La 3.11, La 3.62", "guest's_Bader_charge_e": -0.2, "cell's_moment_μB": 1.0, "guest's_Hirshfeld_moment_μB": 0.73, "highest_filled_level": {"over_the_film's_valence_edge_eV": 1.86, "share_on_the_guest": 0.62}, "lowest_empty_level": {"over_the_film's_valence_edge_eV": 2.53, "share_on_the_guest": 0.63}, "film's_strain_energy_eV": 0.66, "atoms_within_3.6_Å_of_the_guest_xyz": "O 1.73 -0.84 0.18; O -1.79 0.86 0.07; La -1.75 -2.45 0.76; La -1.83 1.12 2.38; La 2.42 0.69 2.09; La -1.08 3.09 -0.81; La -3.06 0.00 -1.71; O 0.33 0.51 3.46; O -1.41 -1.21 -3.02"}, "highest_top": {"distance_from_the_lowest_site_Å": 4.4, "film's_bonds_changed_since_then": {"broken": {"La–O": 7}, "made": {"La–O": 8}}, "neighbours_Å": "O 2.00, O 2.19, La 2.76, La 2.99, La 3.05", "guest's_Bader_charge_e": -0.15, "cell's_moment_μB": 1.0, "guest's_Hirshfeld_moment_μB": 0.69, "highest_filled_level": {"over_the_film's_valence_edge_eV": 1.34, "share_on_the_guest": 0.55}, "lowest_empty_level": {"over_the_film's_valence_edge_eV": 2.89, "share_on_the_guest": 0.58}, "film's_strain_energy_eV": 1.66, "atoms_within_3.6_Å_of_the_guest_xyz": "O 1.10 -1.67 -0.14; O -0.29 0.64 2.07; La 2.34 -0.05 1.46; O -0.54 2.56 -1.06; La -2.44 -0.53 1.64; La 1.82 1.91 -1.52; La -0.77 -2.88 -1.03; O 2.12 2.30 0.93; O -2.77 -1.77 -0.34; La -2.65 1.62 -1.40; O 3.37 0.13 -0.88; La -0.02 3.10 1.73"}, "hops": [{"top_eV": 2.07, "neighbours_at_the_top_Å": "O 1.94, O 2.20, O 2.48, La 2.92, La 2.98", "next_site_eV": 1.58, "neighbours_there_Å": "O 1.94, O 2.02, La 2.78", "guest_moves_Å": 2.6, "film's_largest_move_Å": 2.0, "lesser_sites_passed": 4}, {"top_eV": 2.86, "top_is": "the highest point of a pull or a band, as no saddle converged", "neighbours_at_the_top_Å": "O 2.00, O 2.19, La 2.76, La 2.99, La 3.05", "next_site_eV": 0.07, "neighbours_there_Å": "O 1.99, O 1.99, La 2.85, La 3.33, La 3.35, La 3.84", "guest_moves_Å": 2.9, "film's_largest_move_Å": 2.5}, {"top_eV": 2.18, "neighbours_at_the_top_Å": "O 1.96, O 2.45, O 2.48, La 2.71, La 3.02", "next_site_eV": 0.88, "neighbours_there_Å": "O 1.97, O 2.02, La 2.75, La 3.33", "guest_moves_Å": 2.8, "film's_largest_move_Å": 0.5, "lesser_sites_passed": 1}, {"top_eV": 1.55, "neighbours_at_the_top_Å": "O 2.00, O 2.10, O 2.41, La 3.42", "next_site_eV": 1.02, "neighbours_there_Å": "O 1.95, O 2.02, La 2.80, La 3.53", "guest_moves_Å": 1.3, "film's_largest_move_Å": 1.3, "lesser_sites_passed": 1}, {"top_eV": 1.73, "neighbours_at_the_top_Å": "O 1.95, O 2.18, O 2.43, La 2.86, La 3.03, La 3.10", "next_site_eV": 1.14, "neighbours_there_Å": "O 1.94, O 2.01, La 2.83, La 2.90", "guest_moves_Å": 1.1, "film's_largest_move_Å": 1.2}, {"top_eV": 2.63, "neighbours_at_the_top_Å": "O 1.89, O 2.09, O 2.58, La 2.78", "next_site_eV": 2.43, "neighbours_there_Å": "O 1.87, O 1.97, La 2.77", "guest_moves_Å": 1.6, "film's_largest_move_Å": 0.8, "lesser_sites_passed": 1}], "film's_bonds_changed_at_the_end": {"broken": {"La–O": 12}, "made": {"La–O": 12}}, "lasting_change_in_the_film_eV": 0.0}}, "cell 3": {"search": "4 paths that a learned potential proposed, 107 pulls and 12 bands met 124 sites and 27 converged saddles, in 8,393 force calls, of which the last 4,058 gained little or nothing.", "barrier_eV": {"r²SCAN": 2.54, "r²SCAN+rVV10": 2.56, "PBEsol": 2.28, "HSE06": 2.54, "DD-PBE0": 2.56}, "r²SCAN": {"lowest_site": {"film's_bonds_changed": {"broken": {"La–O": 3}, "made": {"La–O": 4}}, "neighbours_Å": "O 1.95, O 2.04, La 3.28", "guest's_Bader_charge_e": -0.13, "cell's_moment_μB": 1.0, "guest's_Hirshfeld_moment_μB": 0.78, "highest_filled_level": {"over_the_film's_valence_edge_eV": 1.93, "share_on_the_guest": 0.62}, "lowest_empty_level": {"over_the_film's_valence_edge_eV": 2.91, "share_on_the_guest": 0.66}, "film's_strain_energy_eV": 1.2, "atoms_within_3.6_Å_of_the_guest_xyz": "O -1.20 -1.51 0.30; O 0.98 1.77 -0.23; La 1.95 0.63 -2.10; O 1.81 0.34 2.54; La -1.61 -0.61 2.62; La 2.83 -1.36 0.96; La -0.87 3.17 0.48; O -1.95 1.80 2.09; O -2.55 2.19 -0.95"}, "highest_top": {"distance_from_the_lowest_site_Å": 4.2, "film's_bonds_changed_since_then": {"broken": {"La–O": 5}, "made": {"La–O": 3}}, "neighbours_Å": "O 1.95, O 2.35, O 2.46, La 2.76, La 2.78, La 3.09, La 3.32", "guest's_Bader_charge_e": -0.09, "cell's_moment_μB": 1.0, "guest's_Hirshfeld_moment_μB": 0.71, "highest_filled_level": {"over_the_film's_valence_edge_eV": 1.52, "share_on_the_guest": 0.61}, "lowest_empty_level": {"over_the_film's_valence_edge_eV": 2.82, "share_on_the_guest": 0.6}, "film's_strain_energy_eV": 1.78, "atoms_within_3.6_Å_of_the_guest_xyz": "O -0.05 -1.37 -1.39; O -0.49 2.24 -0.51; O -1.02 -0.10 2.24; La -1.88 -1.96 0.50; La 1.47 1.47 -1.84; La -2.38 1.67 1.03; O 3.27 0.30 -0.22; La 2.78 -1.34 1.23; O -3.50 -0.46 -0.16"}, "hops": [{"top_eV": 0.59, "neighbours_at_the_top_Å": "O 1.99, O 2.26, O 2.49, La 2.94", "next_site_eV": 0.02, "neighbours_there_Å": "O 1.99, O 2.01, La 2.92, La 3.67", "guest_moves_Å": 1.1, "film's_largest_move_Å": 1.1, "lesser_sites_passed": 2}, {"top_eV": 1.17, "neighbours_at_the_top_Å": "O 1.99, O 2.09, La 2.79", "next_site_eV": 0.51, "neighbours_there_Å": "O 2.06, O 2.16, O 2.29, La 2.90, La 3.02", "guest_moves_Å": 2.8, "film's_largest_move_Å": 0.6, "lesser_sites_passed": 1}, {"top_eV": 2.54, "neighbours_at_the_top_Å": "O 1.95, O 2.35, O 2.46, La 2.76, La 2.78, La 3.09, La 3.32", "next_site_eV": 0.98, "neighbours_there_Å": "O 1.92, O 2.01, La 2.74, La 3.00", "guest_moves_Å": 2.8, "film's_largest_move_Å": 1.1, "lesser_sites_passed": 1}, {"top_eV": 1.36, "neighbours_at_the_top_Å": "O 1.95, O 2.21, O 2.56, La 2.83", "next_site_eV": 0.34, "neighbours_there_Å": "O 1.97, O 2.09, La 2.93, La 2.97", "guest_moves_Å": 1.7, "film's_largest_move_Å": 1.0, "lesser_sites_passed": 1}, {"top_eV": 0.52, "neighbours_at_the_top_Å": "O 1.98, O 2.23, O 2.49, La 2.93, La 3.04, La 3.07", "next_site_eV": -0.03, "neighbours_there_Å": "O 2.00, O 2.00, La 2.97, La 3.30", "guest_moves_Å": 1.2, "film's_largest_move_Å": 1.2, "lesser_sites_passed": 3}, {"top_eV": 2.21, "neighbours_at_the_top_Å": "O 2.03, O 2.10, O 2.47, La 2.68, La 2.92, La 2.92", "next_site_eV": 0.24, "neighbours_there_Å": "O 1.96, O 1.98, La 2.81, La 2.85, La 3.12, La 3.15", "guest_moves_Å": 2.7, "film's_largest_move_Å": 1.4, "lesser_sites_passed": 5}], "film's_bonds_changed_at_the_end": {"broken": {"La–O": 8}, "made": {"La–O": 7}}, "lasting_change_in_the_film_eV": -0.46}}}, "doubts": ["Some of these results are doubtful; see the notes after them."], "notes_on_the_results": {"doubts": ["The highest top in cell 1 is the highest point of a pull or a band, as no saddle converged, so it's rough, and more often too high than too low."]}, "run_times": ["further relaxations at one charge, in r²SCAN at the searches' cutoff, in our DFT code, 2 runs (106 atoms): 4,758 to 6,716 s each on 16 vCPUs (AMD EPYC 9755, Intel Xeon 6975P-C).", "a stretch of the search for hops, in r²SCAN at the searches' cutoff, in our DFT code, 4 runs (106 atoms): 944 to 3,514 s each on one H100.", "searches for saddles and their ends with a learned potential, and not DFT, 4 runs (106 atoms): 526 to 787 s each on one shared H100.", "saddles from proposed paths, in r²SCAN at the searches' cutoff, in our DFT code, 2 runs (106 atoms): 354 to 465 s each on one H100.", "bands that could complete a lower chain, in r²SCAN at the searches' cutoff, in our DFT code, 2 runs (106 atoms): 73 to 135 s each on one H100.", "single points in r²SCAN, with the search for lower states, in our DFT code, 8 runs (105 to 106 atoms): 104 to 1,773 s each on 8 vCPUs (AMD EPYC 9755, Intel Xeon).", "single points in r²SCAN, then r²SCAN+rVV10, then PBEsol, with the search for lower states, in our DFT code, 4 runs (106 atoms): 411 to 637 s each on 8 vCPUs (AMD EPYC, Intel Xeon).", "single points in HSE06, then DD-PBE0, with the search for lower states, in our DFT code, 4 runs (106 atoms): 38 to 62 s each on one H100.", "relaxations of the film with the guest taken out, in r²SCAN at the searches' cutoff, in our DFT code, 2 runs (105 atoms): 809 to 2,627 s each on 4 vCPUs (AMD EPYC 9755, Intel Xeon)."]}